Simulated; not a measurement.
{"formula": "Li2Nb4O11", "space_group": "C2/m", "property": "relaxed structure and formation energy", "method": {"name": "r²SCAN+rVV10", "program": "dft", "known_error": "On layered crystals in our tests, it missed measured formation enthalpies by 0.08 eV per atom and volumes by 1.9% on average. Its competing phases and elements may have used any of our builds. Put on one zero, their energies agreed within 0.13 meV per atom in nine of ten, but about one magnetic run in fifty ended in another state."}, "notes": ["The hull is built from a list of measured and predicted phases of these elements, in the same method. Most of those were relaxed by a learned potential and then loosely by DFT, which in a few left the potential's cell as it was.", "In our tests the cohesive energies of 22 transition metals missed by 0.4 eV per atom on average, and a compound carries its elements' errors in proportion.", "A label such as Nb1 counts that element's sites, in the structure's order.", "The formation energy is relative to bcc Li, bcc Nb and O₂ molecules.", "In a wide-gap oxide of Ti, V, Nb, Ta, Mo or W, the gap in r²SCAN+rVV10 is typically 0 to 15% below the measured edge of absorption, by our tests."], "caution": "Some of these results are doubtful; see the notes after them.", "structure": {"cell": {"a": 15.499, "b": 3.735, "c": 9.365, "beta": 124.78}, "sites": [["Li", "4i", 0.0991, 0, 0.7317], ["Nb", "4i", 0.1509, 0, 0.1342], ["Nb", "4i", 0.3667, 0, 0.57], ["O", "2a", 0, 0, 0], ["O", "4i", 0.1688, 0, 0.4166], ["O", "4i", 0.1685, 0, 0.9676], ["O", "4i", 0.3127, 0, 0.3338], ["O", "4i", 0.348, 0, 0.788], ["O", "4i", 0.4966, 0, 0.3301]], "relaxed_in": "r²SCAN+rVV10", "before_relaxation": {"source": "a calculated one from the Materials Project", "space_group": "C2/m", "cell": {"a": 15.967, "b": 3.793, "c": 9.931, "beta": 126.8}, "sites": [["Li", "4i", 0.115, 0, 0.7593], ["Nb", "4i", 0.1522, 0, 0.1463], ["Nb", "4i", 0.3713, 0, 0.5782], ["O", "2a", 0, 0, 0], ["O", "4i", 0.1641, 0, 0.4088], ["O", "4i", 0.176, 0, 0.9941], ["O", "4i", 0.3164, 0, 0.3487], ["O", "4i", 0.347, 0, 0.7818], ["O", "4i", 0.4897, 0, 0.3133]]}}, "values": {"formation_energy_eV_per_atom": -2.773, "energy_above_hull_meV_per_atom": 111, "cohesive_energy_eV_per_atom": 6.4, "band_gap_eV": 3.14, "gap_is_direct": true, "least_direct_gap_eV": 3.14, "density_g_per_cm3": 4.19, "volume_Å3_per_atom": 13.1, "magnetic_order": "none", "dimensions_of_bonding": 2, "is_polar": false, "nearest_neighbours_Å": {"Nb–O": 1.73, "Li–O": 1.82}, "neighbours": {"Li": "5 O (1 at 1.82, 2 at 2.25 and 2 at 2.59 Å) [distorted LiO₅ square pyramid]", "Nb1": "6 O (5 at 1.73 to 2.11 and 1 at 2.50 Å) [NbO₆ octahedron, uneven bonds, angles 69 to 111°]", "Nb2": "6 O (4 at 1.76 to 1.97, 1 at 2.22 and 1 at 2.54 Å) [NbO₆ octahedron, uneven bonds, angles 75 to 105°]", "O1": "2 Nb at 1.92 Å (180° apart)", "O2": "4 Nb (2 at 1.97, 1 at 2.50 and 1 at 2.54 Å, the nearest two 143° apart)", "O3": "1 Nb at 1.73 Å and 1 Li at 1.82 Å", "O4": "2 Nb at 1.87 and 2.11 Å (124° apart) and 2 Li at 2.59 Å", "O5": "3 Nb (2 at 2.00 and 1 at 2.22 Å)", "O6": "1 Nb at 1.76 Å and 2 Li at 2.25 Å"}, "shortest_distances_of_other_pairs_Å": {"Li–Nb": 3.38, "Nb–Nb": 3.48, "Li–Li": 3.61}, "lowest_mixture_of_other_formulas": [{"formula": "LiNb3O8", "space_group": "P2_1/c", "share_of_atoms": 0.706, "formation_energy_eV_per_atom": -2.905, "structure_is_from": "the Materials Project"}, {"formula": "LiNbO3", "space_group": "R3c", "share_of_atoms": 0.294, "formation_energy_eV_per_atom": -2.834, "structure_is_from": "the Materials Project"}], "energy_above_that_mixture_meV_per_atom": 111}, "notes_on_the_results": {"notes": ["DFT reaches this structure both by itself and after a learned potential has taken the relaxation's first steps. Its relaxation looked for no distortion of lower symmetry, except any that an order of spins or orbitals brings. A separate calculation of its harmonic phonons, in the same method, gave an imaginary mode. That may mean that the crystal would distort at 0 K. These values are for the structure as given.", "Through its 5 O, Li shares edges with 2 Li, and corners with 7 Nb. Through its 6 O, Nb1 shares edges with 3 Nb, and corners with 3 Li and 3 Nb (Nb–O–Nb 138 to 180°). Through its 6 O, Nb2 shares edges with 5 Nb, and corners with 4 Li and 2 Nb (Nb–O–Nb 143°).", "The strongest bonds, judged by their lengths, form layers, and the shortest contact between those is Li–O at 2.59 Å. The longer bonds between the layers would make it count as three-dimensional if all were about 0.1 Å shorter, so calling it layered says little about how firmly the layers hold.", "Another structure of this formula, one from the Materials Project in space group C2/c, lies 56 meV per atom below the crystal. That structure has a formation energy of −2.830 eV per atom and 12.0 Å³ per atom, and is listed with 34 atoms in its primitive cell. On its own mesh of k-points, that structure's gap is 3.1 eV in r²SCAN+rVV10.", "No moments survive from a start with parallel spins.", "The band gap is direct, at the zone-boundary point k = (0, 0, 0.5). Here k is in the reciprocal axes of the conventional cell."]}, "run_times": {"relaxation_and_ground_state": ["The learned potential PET-MAD, first guess at the structure, which DFT may not use (17 atoms): 15 s on 4 vCPUs (Intel Xeon).", "r²SCAN+rVV10 single point, 2 runs (17 atoms, 40 k-points, spin-polarised): 14 to 15 s each on 4 vCPUs (AMD EPYC).", "r²SCAN+rVV10 relaxation, 4 runs (17 atoms): from 8 s (36 k-points, 4 steps) to 13 s (24 k-points, 8 steps) on 16 vCPUs (AMD EPYC), summing to 41 s.", "r²SCAN+rVV10 single point with band energies, 2 runs (17 atoms, 40 k-points): 7 s (bands at 31 k-points) and 13 s (bands at 105 k-points) on 16 vCPUs (AMD EPYC).", "Together these used 19 vCPU-minutes."]}}